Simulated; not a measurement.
{"formula": "BaMgPdGa", "space_group": "R3m", "property": "Bader charges", "method": {"name": "r²SCAN, with Bader's analysis of the density", "program": "our DFT code", "known_error": "In our tests on over 100 crystals, our DFT code's and VASP's mean charges of an element differed by 0.01 e in the median, and by about 0.3 e at most, in perchlorates, where our DFT code's match a calculation with all the electrons."}, "notes": ["A Bader charge is not an oxidation state: in a salt it's usually smaller, and in an alloy it also counts how the atoms share the space.", "Our own script averages the atoms' charges, and gives any maximum of the density on a bond between two like atoms of a non-metal or metalloid to those atoms.", "Electrons between the atoms, as in an electride, count as an atom's unless the density has a maximum there."], "values": {"mean_charges_e": {"Ba": 1.13, "Mg": 1.22, "Pd": -1.72, "Ga": -0.63}, "mean_basin_volumes_Å3": {"Ba": 33.4, "Mg": 12.2, "Pd": 35.4, "Ga": 25.8}}, "structure": {"cell": {"a": 4.5, "c": 18.281}, "sites": [["Ba", "3a", 0, 0, 0], ["Mg", "3a", 0, 0, 0.1855], ["Pd", "3a", 0, 0, 0.4792], ["Ga", "3a", 0, 0, 0.7979]], "relaxed_in": "r²SCAN", "starting_structure": "a calculated one from the Alexandria database"}, "ground_state": {"method": "r²SCAN", "program": "our DFT code", "energy_above_hull_meV_per_atom": 109, "magnetic_order": "none"}, "run_times": {"this_property": ["Our DFT code, r²SCAN single point with Bader charges (4 atoms, 2,646 k-points): 29 s on 4 vCPUs (AMD EPYC)."]}}